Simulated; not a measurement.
{"formula": "Sr2Rh3Pt", "space_group": "R-3m", "property": "optical response and colour of a metal", "method": {"name": "r²SCAN", "program": "dft", "known_error": "In our tests on 21 metals, its reflectance near 633 nm missed the measured one by 4 percentage points in the median, but by 19 to 28 in copper, TiN and AuAl₂, and in an earlier test by 38 in VN."}, "notes": ["The spectrum is that of independent particles, without local fields or spin–orbit coupling. The free electrons' damping isn't calculated, but taken as 0.1 eV. The transitions between bands are smeared by 0.1 eV, and their lifetimes, which would smooth peaks and dips, are left out.", "A reflectance is a flat surface's at normal incidence, and the colour is that of its mirror reflection in daylight. They and ε are means over polarisations. The film is free-standing and has that mean ε, and the sunlight is AM1.5G. The sphere is far smaller than the wavelength, and a value for a range is a mean over photon energy.", "These are the figures of the magnetic order that is given, and can change much with that order. The plasma energy and colour can be far off if the moments are false.", "The lowest plasmon is taken as the first energy at which ε₁ rises through zero with an ε₂ under 2, or under 5 if that zero is sharp. The strongest peak of energy loss can lie far higher. Over 8 eV ε₁ often grazes zero, so the plasmon can be many eV wide, and another zero could have counted. Its energy hasn't been tested against measurement."], "caution": "The crystal's structure or ground state is in some doubt; see the notes after the results.", "structure": {"cell": {"a": 5.437, "c": 13.454}, "sites": [["Sr", "6c", 0, 0, 0.3755], ["Rh", "9d", 0.5, 0, 0.5], ["Pt", "3a", 0, 0, 0]], "relaxed_in": "r²SCAN", "starting_structure": "a guess, made by putting other elements into another crystal's structure, and relaxing or resizing it with learned potentials"}, "values": {"unscreened_plasma_energy_of_free_electrons_eV": 4.42, "least_unscreened_plasma_energy_over_polarisations_eV": 4.33, "polarisation_of_plasmon_and_onset": "none, as they are those of the mean ε", "lowest_plasmon_eV": 9.18, "interband_onset_eV": null, "reflectance_percent": {"450 nm": 52, "550 nm": 65, "633 nm": 69, "650 nm": 70}, "permittivity_at_633_nm": {"ε1": -13, "ε2": 18}, "interband_ε2": {"0.5 eV": 56, "0.75 eV": 52, "1 eV": 54, "1.25 eV": 42, "1.5 eV": 35, "2 eV": 16, "3 eV": 9.2, "5 eV": 6.0}, "plasmonic_quality_−ε1/ε2_at_633_nm": 0.74, "colour_CIELAB": {"L*": 84, "a*": -1, "b*": 11, "C*": 11}, "sunlight_absorbed_by_an_opaque_piece_percent": 34, "daylight_through_a_10_nm_film_percent": 28, "width_of_hyperbolic_range_eV": 0.0, "absorption_of_a_small_sphere_in_water_um2_per_um3": {"400 to 700 nm": 22, "700 to 1350 nm": 3.5}, "mean_interband_ε2_from_800_to_2500_nm": 48}, "ground_state": {"method": "r²SCAN", "program": "dft", "energy_above_hull_meV_per_atom": 0, "magnetic_order": "ferromagnetic", "kind_of_order_is_decided_in_this_method": false}, "notes_on_the_results": {"notes": ["The free electrons' plasma energy is 4.42 eV (4.5 across c and 4.3 along c). With the transitions between bands, the lowest plasmon lies at 9.18 eV, where the mean ε₁ rises through zero and ε₂, with the free electrons' part, is 1.7.", "The mean ε₂ of the transitions between bands is already over 1 at 0.3 eV, the lowest energy that is looked at, so no onset is given. A clear window, in which it stays under 1 just above the plasmon, is looked for only where the plasmon lies under 5 eV.", "At 633 nm, depending on the polarisation, it reflects 71% across c and 66% along c, a contrast of 5 points.", "The absorption of a small sphere of it in water has no strong, clear peak between 0.5 and 5 eV, but rises to 85 μm² per μm³ by 5 eV. The sphere's plasmon needs ε₁ near −3.5 and a small ε₂.", "The remaining notes are on the crystal's structure and ground state.", "The magnetic order is undecided, since the lowest states are too close to rank with confidence. DFT often gives a metal weak moments that the real one lacks, so this one's may not be real."]}, "run_times": {"this_property": ["r²SCAN single point with independent-particle optics (6 atoms, 1,024 k-points, 64 empty bands, spin-polarised): 47 min on 4 vCPUs (AMD EPYC)."]}}